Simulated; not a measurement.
{"formula": "LiAlF4", "space_group": "C2/c", "property": "effective masses", "method": {"name": "r²SCAN without spin–orbit coupling or phonons, as the bare bands' conductivity masses, averaged over each edge's carriers at 300 K", "program": "The DFT code and BoltzTraP2 26.3.1", "known_error": "We have no test on bands as narrow as its holes', whose masses depend strongly on the functional, and whose real carriers often hop as small polarons, while in our tests the electrons' masses of 12 semiconductors were 8% off HSE06's."}, "notes": ["A carrier's mass is the harmonic mean over directions.", "The distance to the next band is the least at one k-point, among the states within 0.1 eV of the edge.", "Values are capped at 50 mₑ. A heavier mass is only rough, and the interpolation's noise can make it far too light.", "The remaining notes are on the crystal's structure and ground state.", "The gap of a halide in r²SCAN is typically 25 to 35% too narrow, by our tests."], "structure": {"cell": {"a": 11.322, "b": 4.822, "c": 5.154, "beta": 89.79}, "sites": [["Li", "4e", 0, -0.0259, 0.25], ["Al", "4c", 0.25, 0.25, 0], ["F", "8f", 0.0991, 0.1448, 1.0121], ["F", "8f", 0.2159, 0.4647, 0.7194]], "relaxed_in": "r²SCAN", "starting_structure": "a calculated one from the Alexandria database"}, "values": {"electron_mass_mₑ": 0.67, "electron_masses_by_direction_mₑ": {"at 19° from a": 0.66, "along b": 0.67, "at 19° from the normal to the ab plane": 0.68}, "electron_density_of_states_mass_mₑ": 0.66, "effective_density_of_conduction_states_at_300_K_per_cm3": 1.4e+19, "conduction_bottom_at": "Γ", "distance_to_the_next_conduction_band_eV": 3.75, "hole_mass_mₑ": 6.1, "hole_masses_by_direction_mₑ": {"along b": 3.7, "along c": 4.7, "along a": "over 50"}, "hole_density_of_states_mass_mₑ": 8.1, "effective_density_of_valence_states_at_300_K_per_cm3": 5.7e+20, "valence_top_at": "Γ", "distance_to_the_next_valence_band_eV": 0.17}, "ground_state": {"method": "r²SCAN", "program": "dft", "energy_above_hull_meV_per_atom": 13, "magnetic_order": "none"}, "notes_on_the_results": {"notes": ["Holes, whose edge lies at Γ: 3.69 mₑ along b, 4.67 along c and 100 along a, with a harmonic mean of 6.06. Their density-of-states mass, with all bands and valleys, is 8.06 mₑ. At the edge's own wavevector, the next band lies 0.22 eV lower. Among the states within 0.1 eV of the edge, that vertical distance falls to about 0.17 eV."]}, "run_times": {"this_property": ["r²SCAN single point with band energies (12 atoms, 72 k-points, bands at 112 k-points): 15 s on 4 vCPUs (Intel Xeon).", "r²SCAN single point with band energies, 4 runs (12 atoms, 72 k-points): from 7 s (bands at 148 k-points) to 11 s (bands at 320 k-points) on 16 vCPUs (Intel Xeon), summing to 34 s.", "BoltzTraP2, band interpolation and Boltzmann transport (12 atoms, 7 bands, 518 irreducible k-points): 9 s on 4 vCPUs (Intel Xeon).", "Together these used 11 vCPU-minutes."]}}